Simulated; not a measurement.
{"material": "amorphous SiO₂/largely crystalline HfO₂ with an oxide layer of 75% Na and 25% Li", "family": "dipole layers between amorphous silica and largely crystalline hafnia", "design": {"dopant": "Li", "codopant": "Na", "share": 75}, "added_cations_1e14_per_cm2": {"Li": 1.81, "Na": 5.44}, "method": "Learned potentials made this structure. NEP89 quenched the two films, and PET-MAD relaxed them, and then, with every mass set to 25 u, melted the middle of the stack at 5000 K, held it at 3200 K for 4.5 ps, cooled it to 1400 K in 9 ps and then to 100 K, and relaxed it. r²SCAN at 500 eV (PAW, Γ point, dipole correction) then relaxed it for up to 12 steps, towards 0.12 eV/Å. Atoms tagged 0 stayed where the potentials put them, and those tagged 2 moved as one body. The undoped stacks' and crystalline oxides' values were calculated beforehand in the DFT code, with the same PAW files. A threshold shift is the vacuum step of a blank, which is the same stack with a layer of HfO₂, less this stack's.", "check_against_measurements": "This method missed its check: for six elements, differences between mean shifts were 0.32 V off, where 0.25 was allowed and predicting no change gives 0.44. That supports a large change's direction, and not its size. The other quantities are unchecked. No measured shift was compared for Li. No measured shift was compared for Na.", "limits": "There is no silicon channel, gate metal or fixed charge, and the layer was put at the interface by hand. The potentials have no explicit long-range electrostatics. PET-MAD's energies favour large dipoles more than r²SCAN's do, so it probably exaggerates differences between layers. The slab's free faces can set its gap. The melt's height is fixed by an assumed volume for each oxide, which the added thickness mostly repeats.", "note": "This is one small glass. Its step scatters from glass to glass by 0.6 to 1.2 V, depending on the layer, so only the mean of many is a prediction. A state's shares are as the DFT code divides it among the atoms, and another division would give other shares.", "zero_of_the_shifts": "The blank only adds HfO₂ to HfO₂, which should shift nothing, yet its vacuum step lies 0.26 ± 0.05 V from that of the stack with no layer, for an unknown cause. So the zero of these shifts is unsure by about that much, and those from the blank were mostly more negative than the measured ones.", "threshold_shift_of_all_cells_V": {"mean": -1.454, "standard_error": 0.088, "cells": 125, "mean_from_the_stack_with_no_layer": -1.189}, "r2SCAN": {"vacuum_step_hafnia_less_silica_eV": -1.264, "slab_gap_eV": 3.643, "highest_filled_state_shares": {"O": 0.91, "Si": 0.04, "Hf": 0.0, "Li": 0.0, "Na": 0.04}, "lowest_empty_state_shares": {"O": 0.4, "Si": 0.0, "Hf": 0.59, "Li": 0.0, "Na": 0.0}, "threshold_shift_V": -1.121, "largest_force_left_eV_per_angstrom": 0.108, "dopants": {"Li": {"effective_coordination_number": 4.0, "oxygen_bond_angstrom": 1.98, "share_of_its_oxygens_on_Si": 0.5, "share_of_its_oxygens_on_Hf": 0.62}, "Na": {"effective_coordination_number": 4.18, "oxygen_bond_angstrom": 2.326, "share_of_its_oxygens_on_Si": 0.57, "share_of_its_oxygens_on_Hf": 0.57}}, "Si_O_Si_bridges": 44, "oxygens_on_one_Si": 9, "O_O_bonds": 0}, "structure_from_the_learned_potentials": {"cell_angstrom": [10.5, 10.5, 28.0], "elements": "O Si Si Si O O O Si O O O Si Si O Si O Si Si Si O Si O O Si O O O Si Si O O O O O Si O O Si O O Si O O O O Si O O Si O O O O Si O Si O O O Si Si O O Si O O O O O O O O Hf O O Hf O O O O Hf O O Hf Hf O Hf O O O Hf O Hf O O O O O Hf O Hf O O O Hf O O Hf O O Hf Hf O O Hf O O O O Hf Hf O O O O Hf O Hf O O Hf O O O Hf O O O Hf O Hf O O Hf Li Li Na O Na O O Na Na O Na Na", "tags": "111000111110010001101110010110011100010110000011001010110000011100100001212122111212211222111112212121112212111121222211221111222212112222221121111111111111", "positions_angstrom": [[1.743, 3.132, 11.239], [5.324, 3.385, 10.994], [6.771, 6.952, 9.033], [1.159, 3.825, 5.962], [6.919, 7.622, 5.977], [6.469, 1.469, 6.199], [10.313, 4.281, 9.95], [0.245, 3.736, 11.396], [10.262, 0.473, 12.842], [5.678, 10.29, 10.138], [3.952, 8.774, 11.211], [8.874, 3.632, 6.287], [10.361, 4.846, 8.462], [3.658, 6.075, 12.683], [3.841, 4.795, 5.765], [1.033, 4.197, 7.548], [7.846, 0.888, 6.876], [6.889, 0.798, 9.936], [3.733, 10.007, 10.236], [4.77, 3.497, 5.366], [9.746, 6.164, 12.987], [10.319, 0.822, 10.233], [1.692, 9.841, 14.216], [8.081, 8.376, 6.861], [1.217, 0.791, 8.198], [0.241, 4.883, 12.561], [1.856, 8.238, 7.379], [4.037, 6.676, 14.101], [0.761, 10.328, 9.397], [8.982, 2.022, 6.58], [10.392, 9.069, 8.831], [4.292, 2.98, 12.203], [6.28, 7.113, 10.628], [8.369, 6.081, 12.092], [2.26, 1.358, 7.096], [3.602, 4.779, 7.364], [3.718, 9.927, 8.589], [9.483, 1.123, 11.543], [2.317, 4.683, 5.173], [7.988, 0.565, 11.213], [2.912, 2.153, 11.839], [7.567, 8.204, 8.42], [1.594, 2.268, 5.947], [10.159, 4.002, 5.335], [4.715, 6.122, 5.444], [6.066, 3.047, 6.249], [6.27, 4.574, 11.567], [6.302, 2.306, 10.303], [0.318, 7.854, 7.854], [0.245, 6.421, 8.628], [1.929, 9.75, 10.293], [8.157, 9.908, 6.32], [2.223, 1.687, 13.248], [4.162, 3.597, 8.307], [9.563, 2.714, 11.831], [7.211, 5.762, 11.059], [7.372, 3.883, 5.725], [3.384, 2.216, 7.908], [7.768, 0.681, 8.462], [3.17, 9.232, 7.212], [5.41, 7.195, 6.454], [4.286, 4.022, 9.859], [7.688, 5.658, 9.489], [1.022, 0.778, 13.929], [5.585, 6.609, 7.968], [2.811, 0.039, 6.319], [3.479, 1.06, 10.832], [9.612, 7.793, 6.734], [8.996, 4.578, 7.61], [4.389, 8.449, 6.522], [5.712, 3.369, 7.821], [4.966, 8.02, 14.298], [4.131, 10.398, 22.398], [9.159, 5.916, 17.52], [5.603, 10.399, 21.014], [2.856, 10.38, 18.646], [2.838, 8.655, 22.771], [8.124, 6.897, 20.819], [1.689, 10.411, 16.998], [6.85, 10.34, 17.11], [0.616, 1.755, 17.222], [8.127, 3.398, 20.82], [8.913, 8.446, 17.998], [4.131, 3.398, 22.401], [6.715, 5.151, 21.305], [6.726, 8.634, 19.259], [8.805, 7.408, 15.978], [5.598, 6.899, 21.011], [0.032, 1.648, 22.822], [0.032, 8.649, 22.824], [5.613, 1.558, 16.94], [2.55, 7.139, 14.642], [8.023, 3.388, 18.649], [5.036, 0.286, 15.509], [9.904, 3.329, 18.101], [2.878, 10.399, 20.813], [5.279, 8.647, 22.826], [1.777, 8.667, 19.203], [9.383, 3.398, 22.402], [4.68, 5.54, 15.112], [1.465, 5.153, 21.299], [1.698, 1.523, 19.024], [4.494, 3.219, 16.63], [1.529, 3.58, 16.697], [1.468, 1.65, 21.298], [0.347, 6.902, 21.008], [7.589, 8.666, 15.022], [6.718, 1.648, 21.306], [4.443, 0.988, 18.364], [9.632, 0.596, 17.943], [5.788, 8.97, 15.879], [7.702, 6.969, 18.705], [5.603, 3.399, 21.014], [6.975, 5.078, 19.128], [1.467, 8.651, 21.297], [0.352, 10.4, 21.008], [0.03, 5.15, 22.824], [5.276, 5.15, 22.827], [9.269, 6.091, 14.543], [0.54, 5.039, 17.544], [9.381, 6.899, 22.401], [8.129, 10.392, 20.821], [1.61, 5.293, 19.165], [10.437, 8.5, 15.833], [6.975, 3.365, 16.953], [8.02, 10.24, 18.663], [2.876, 3.401, 20.817], [9.386, 10.396, 22.4], [8.089, 5.151, 22.775], [8.092, 1.651, 22.776], [1.923, 8.596, 15.825], [2.836, 5.155, 22.77], [3.659, 8.562, 17.27], [7.103, 1.655, 19.092], [6.717, 8.649, 21.304], [2.872, 6.908, 20.815], [0.351, 3.401, 21.009], [2.84, 1.652, 22.77], [4.128, 6.9, 22.399], [5.28, 1.648, 22.827], [2.861, 6.966, 18.586], [0.416, 1.517, 15.204], [8.089, 8.648, 22.777], [5.498, 4.956, 16.794], [1.784, 6.207, 13.04], [0.043, 9.343, 17.738], [3.937, 6.629, 10.604], [0.16, 7.418, 12.707], [3.109, 3.461, 14.877], [6.711, 6.933, 16.886], [1.551, 6.785, 17.078], [1.974, 8.691, 12.251], [3.258, 3.374, 18.621], [4.308, 5.667, 18.165], [9.53, 9.102, 13.686], [5.867, 8.939, 12.163]]}, "structure_after_r2SCAN": {"cell_angstrom": [10.5, 10.5, 28.0], "elements": "O Si Si Si O O O Si O O O Si Si O Si O Si Si Si O Si O O Si O O O Si Si O O O O O Si O O Si O O Si O O O O Si O O Si O O O O Si O Si O O O Si Si O O Si O O O O O O O O Hf O O Hf O O O O Hf O O Hf Hf O Hf O O O Hf O Hf O O O O O Hf O Hf O O O Hf O O Hf O O Hf Hf O O Hf O O O O Hf Hf O O O O Hf O Hf O O Hf O O O Hf O O O Hf O Hf O O Hf Li Li Na O Na O O Na Na O Na Na", "tags": "111000111110010001101110010110011100010110000011001010110000011100100001212122111212211222111112212121112212111121222211221111222212112222221121111111111111", "positions_angstrom": [[1.723, 2.968, 11.199], [5.276, 3.326, 11.002], [6.778, 6.942, 9.028], [1.159, 3.825, 5.962], [6.919, 7.622, 5.977], [6.469, 1.469, 6.199], [10.326, 4.229, 9.932], [0.246, 3.616, 11.353], [10.237, 0.308, 12.736], [5.682, 10.201, 10.109], [3.929, 8.652, 11.14], [8.874, 3.632, 6.287], [10.361, 4.846, 8.462], [3.587, 5.832, 12.503], [3.841, 4.795, 5.765], [1.033, 4.197, 7.548], [7.846, 0.888, 6.876], [6.861, 0.747, 9.918], [3.748, 9.936, 10.228], [4.77, 3.497, 5.366], [9.741, 5.999, 12.94], [10.272, 0.816, 10.172], [1.619, 9.621, 14.123], [8.081, 8.376, 6.861], [1.217, 0.791, 8.198], [0.278, 4.757, 12.514], [1.856, 8.238, 7.379], [3.979, 6.388, 13.935], [0.757, 10.328, 9.39], [8.982, 2.022, 6.58], [10.392, 9.069, 8.831], [4.255, 2.901, 12.213], [6.3, 7.066, 10.63], [8.384, 5.933, 12.03], [2.26, 1.358, 7.096], [3.602, 4.779, 7.364], [3.718, 9.927, 8.589], [9.449, 1.044, 11.5], [2.317, 4.683, 5.173], [7.95, 0.509, 11.191], [2.902, 2.032, 11.843], [7.567, 8.204, 8.42], [1.594, 2.268, 5.947], [10.159, 4.002, 5.335], [4.715, 6.122, 5.444], [6.066, 3.047, 6.249], [6.245, 4.51, 11.547], [6.244, 2.242, 10.302], [0.318, 7.854, 7.854], [0.245, 6.421, 8.628], [1.916, 9.757, 10.304], [8.157, 9.908, 6.32], [2.185, 1.518, 13.224], [4.162, 3.597, 8.307], [9.548, 2.628, 11.822], [7.196, 5.682, 11.02], [7.372, 3.883, 5.725], [3.384, 2.216, 7.908], [7.768, 0.681, 8.462], [3.17, 9.232, 7.212], [5.41, 7.195, 6.454], [4.258, 3.99, 9.865], [7.659, 5.61, 9.443], [0.975, 0.567, 13.844], [5.585, 6.609, 7.968], [2.811, 0.039, 6.319], [3.542, 0.97, 10.854], [9.612, 7.793, 6.734], [8.996, 4.578, 7.61], [4.389, 8.449, 6.522], [5.712, 3.369, 7.821], [4.966, 7.68, 14.108], [3.923, 10.02, 22.246], [8.975, 5.611, 17.377], [5.395, 10.021, 20.861], [2.67, 10.015, 18.506], [2.63, 8.278, 22.618], [7.916, 6.519, 20.667], [1.493, 10.082, 16.88], [6.658, 10.006, 16.97], [0.431, 1.433, 17.126], [7.919, 3.02, 20.668], [8.729, 8.118, 17.874], [3.923, 3.021, 22.249], [6.507, 4.773, 21.152], [6.527, 8.269, 19.106], [8.679, 7.124, 15.863], [5.39, 6.522, 20.859], [-0.176, 1.27, 22.669], [-0.176, 8.272, 22.671], [5.404, 1.203, 16.739], [2.514, 6.922, 14.477], [7.815, 3.003, 18.495], [4.877, -0.086, 15.318], [9.697, 3.008, 17.938], [2.67, 10.022, 20.66], [5.071, 8.269, 22.674], [1.572, 8.295, 19.049], [9.175, 3.02, 22.249], [4.55, 5.225, 14.96], [1.257, 4.775, 21.147], [1.501, 1.16, 18.906], [4.31, 2.896, 16.473], [1.377, 3.242, 16.617], [1.26, 1.272, 21.146], [0.139, 6.524, 20.856], [7.489, 8.389, 14.896], [6.51, 1.271, 21.154], [4.232, 0.641, 18.164], [9.406, 0.291, 17.796], [5.675, 8.61, 15.738], [7.51, 6.61, 18.549], [5.395, 3.022, 20.862], [6.776, 4.705, 18.948], [1.259, 8.273, 21.144], [0.144, 10.022, 20.855], [-0.178, 4.772, 22.671], [5.068, 4.772, 22.675], [9.256, 5.806, 14.476], [0.346, 4.709, 17.38], [9.173, 6.521, 22.248], [7.921, 10.015, 20.668], [1.389, 4.958, 19.01], [10.292, 8.231, 15.71], [6.796, 2.989, 16.789], [7.817, 9.892, 18.524], [2.668, 3.023, 20.664], [9.178, 10.018, 22.248], [7.882, 4.773, 22.622], [7.884, 1.273, 22.623], [1.777, 8.301, 15.691], [2.628, 4.777, 22.618], [3.466, 8.235, 17.15], [6.884, 1.29, 18.958], [6.509, 8.271, 21.152], [2.664, 6.53, 20.662], [0.143, 3.023, 20.856], [2.632, 1.274, 22.617], [3.92, 6.523, 22.247], [5.072, 1.271, 22.674], [2.654, 6.604, 18.427], [0.293, 1.256, 15.106], [7.882, 8.27, 22.625], [5.333, 4.603, 16.652], [1.75, 6.05, 12.877], [-0.16, 9.049, 17.567], [3.964, 6.535, 10.486], [0.114, 7.286, 12.687], [2.865, 3.309, 14.821], [6.527, 6.635, 16.728], [1.39, 6.42, 16.879], [1.947, 8.534, 12.166], [3.069, 3.022, 18.466], [4.123, 5.332, 17.998], [9.405, 8.972, 13.632], [5.824, 8.837, 12.152]]}, "run_times": ["melt and quench of 2 cells with the learned potential PET-MAD, 64 runs (156 atoms): 2,071 to 7,393 s each on 4 vCPUs (AMD EPYC, Intel Xeon).", "r²SCAN relaxation, 126 runs (156 atoms): 105 to 1,042 s each on 16 vCPUs (AMD EPYC, Intel Xeon).", "HSE06 single point, 4 runs (156 atoms): 309 to 415 s each on 16 vCPUs (AMD EPYC)."]}